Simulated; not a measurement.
{"formula": "RbLi(NO3)2", "space_group": "C2/c", "property": "spin–orbit splittings at the band edges", "method": {"name": "r²SCAN with spin–orbit coupling", "program": "dft", "known_error": "In our tests on 11 semiconductors with no atom heavier than tellurium, r²SCAN's split-off energies were typically 5% under the measured ones (in Carrier and Wei, arXiv:cond-mat/0403409), while its gaps are usually too narrow, and its spin splittings have had only one test against measurement (Sakano et al., arXiv:1205.3005)."}, "notes": ["The bands, and so the gap, were made self-consistent with spin–orbit coupling, with no atom moved.", "The crystal has an inversion, which with time reversal keeps every level twofold, so no band's spins are split.", "Coordinates of k are in the reciprocal axes of the conventional cell.", "The remaining notes are on the crystal's structure and ground state.", "The gap in r²SCAN is typically 20 to 30% too narrow, by our tests."], "structure": {"cell": {"a": 8.256, "b": 11.63, "c": 6.261, "beta": 108.15}, "sites": [["Rb", "4e", 0, 0.1398, 0.25], ["Li", "4e", 0, 0.5651, 0.25], ["N", "8f", 0.1971, 0.3853, 0.2113], ["O", "8f", 0.0613, 0.3671, 0.054], ["O", "8f", 0.2008, 0.1937, 0.7143], ["O", "8f", 0.2256, 0.4848, 0.2961]], "relaxed_in": "r²SCAN", "starting_structure": "a calculated one from the Alexandria database"}, "values": {"r²SCAN_gap_without_the_coupling_eV": 3.82, "r²SCAN_gap_with_the_coupling_eV": 3.82, "valence_top_at": "near k = (0.5, 0, 0.12)", "conduction_bottom_at": "near k = (0.25, 1, −0.14)", "valence_spin_splitting_meV": 0, "valence_spin_splitting_coefficient_α_eV_Å": 0, "conduction_spin_splitting_meV": 0, "conduction_spin_splitting_coefficient_α_eV_Å": 0}, "ground_state": {"method": "r²SCAN", "program": "dft", "energy_above_hull_meV_per_atom": 28, "magnetic_order": "none"}, "notes_on_the_results": {"notes": ["Without the coupling, neither edge is a threefold level that lies clear of the other bands, so no split-off energy is given."]}, "run_times": {"this_property": ["r²SCAN+SOC single point with band energies (20 atoms, 36 k-points, with a search for the band edges over many further k-points): 18 s on 16 vCPUs (Intel Xeon)."]}}